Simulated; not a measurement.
{"material": "amorphous GaNbO₄ on GaN", "family": "amorphous insulators on GaN and silicon carbide", "design": {"channel": "GaN", "host": "Nb", "guest": "Ga", "share": 0.5, "nitrogen": 0}, "what": "one periodic stack of amorphous GaNbO₄ and GaN(0001), with two interfaces", "formula": "Ga139Nb19H18N120O85", "method": "Quenched from the melt with the learned potential PET-MAD, and partly relaxed in r²SCAN with the channel's inner planes held. The barriers use this stack's line-up, HSE06 edges for the channel, and dielectric-dependent PBE0 edges for the vibrating glass. The channel is two mirrored halves, whose backs are capped with hydrogen and face each other across a gap.", "check_against_measurements": {"summary": "Barriers for holes were compared with 18 photoemission values from three groups, mostly of simple oxides on GaN. A change of insulator within one group's values was 0.63 eV off, against 1.03 eV for predicting no change, but among the metal oxides alone it was hardly better than predicting no change. Barriers for electrons failed the same check (1.6 eV off, no better than no change), and oxynitrides, the interface's own dipole and the other properties are unchecked.", "properties": {"barrier for holes": {"bar": "missed, with an error in a change of 0.63 eV, where 0.5 was allowed and predicting no change gives 1.03", "least_change_taken_as_resolved": "0.65 eV"}}, "failed": {"barrier for electrons": "an error in a change of 1.63 eV, against a bar of 0.50 and 1.60 for predicting no change"}}, "known_limit": "Against 12 measured cases on GaN and SiC, ten of this method's conduction edges were within about 0.8 eV, as often high as low. MgO's was about 3 eV too low, and that of an oxide of Al and Ti 1.5 eV too high. So a change in the barrier for electrons between insulators was no better than predicting none.", "caveats": ["By our own rule, a cell is partly crystallised if its cations' strongest Bragg peak is over half a perfect crystal's. Glassy ones have 0.15 to 0.4 of it, and some lie between.", "The hybrid's gaps of these glasses can miss those of real films by about 2 eV either way. Silica's is 9.9 eV against a measured 8.9 (Afanas'ev and Stesmans, 2000), and MgO's barriers on GaN are 2.3 eV for holes and 0.1 for electrons, against a measured 1.2 and 2.8 (Supardan and colleagues, 2019)."], "against_photoemission": "This very pair wasn't compared. In the check's Ga₂O₃ on GaN, the insulator's conduction edge over the channel's valence edge is 0.38 eV below one group's measured value, and the barrier for holes is within 0.1 eV of one group's measured value. This design may miss by another amount.", "quench_ps": 13.8, "partly_crystallised": false, "strongest_bragg_peak_of_the_cations": 0.214, "barriers_ev": {"electrons": 1.664, "holes": 0.817}, "r2scan_gap_at_one_k_point_ev": 2.065, "largest_force_left_ev_angstrom": 0.1, "structure_from_learned_potential": {"lattice_angstrom": [[9.567, 5.524, 0.0], [-9.567, 5.524, 0.0], [0.0, 0.0, 48.32]], "sites_fractional": [["Ga", 0.9988, 0.5006, 0.5804], ["Ga", 0.1604, 0.8308, 0.5787], ["Ga", 0.0005, 0.0006, 0.5797], ["Ga", 0.1694, 0.3345, 0.5808], ["Ga", 0.331, 0.6684, 0.58], ["Ga", 0.3306, 0.1674, 0.5796], ["Ga", 0.4971, 0.5051, 0.5817], ["Ga", 0.663, 0.8328, 0.5796], ["Ga", 0.4982, 0.9977, 0.5789], ["Ga", 0.6678, 0.3306, 0.5824], ["Ga", 0.8259, 0.6639, 0.5797], ["Ga", 0.8376, 0.1663, 0.5813], ["N", 0.1638, 0.6662, 0.5671], ["N", 0.3299, 0.999, 0.5668], ["N", 0.1667, 0.1672, 0.5662], ["N", 0.3319, 0.5023, 0.567], ["N", 0.4971, 0.8328, 0.5662], ["N", 0.5014, 0.3364, 0.5694], ["N", 0.6625, 0.6661, 0.5669], ["N", 0.8316, 0.9985, 0.5675], ["N", 0.6679, 0.1642, 0.5679], ["N", 0.8305, 0.4976, 0.5674], ["N", 0.9946, 0.8313, 0.5669], ["N", 0.0021, 0.3356, 0.5676], ["Ga", 0.1663, 0.6661, 0.5267], ["Ga", 0.3329, 1.0, 0.5266], ["Ga", 0.1668, 0.167, 0.5265], ["Ga", 0.3332, 0.5, 0.527], ["Ga", 0.4995, 0.833, 0.5264], ["Ga", 0.501, 0.3344, 0.5278], ["Ga", 0.6659, 0.6663, 0.5268], ["Ga", 0.833, 0.0, 0.527], ["Ga", 0.6676, 0.1668, 0.5273], ["Ga", 0.8329, 0.4994, 0.5271], ["Ga", 0.999, 0.8332, 0.5266], ["Ga", 0.0007, 0.3337, 0.5272], ["N", 0.0, 0.5, 0.5137], ["N", 0.1667, 0.8333, 0.5137], ["N", 0.0, 0.0, 0.5137], ["N", 0.1667, 0.3333, 0.5137], ["N", 0.3333, 0.6667, 0.5137], ["N", 0.3333, 0.1667, 0.5137], ["N", 0.5, 0.5, 0.5137], ["N", 0.6667, 0.8333, 0.5137], ["N", 0.5, 0.0, 0.5137], ["N", 0.6667, 0.3333, 0.5137], ["N", 0.8333, 0.6667, 0.5137], ["N", 0.8333, 0.1667, 0.5137], ["Ga", 0.0, 0.5, 0.4732], ["Ga", 0.1667, 0.8333, 0.4732], ["Ga", 0.0, 0.0, 0.4732], ["Ga", 0.1667, 0.3333, 0.4732], ["Ga", 0.3333, 0.6667, 0.4732], ["Ga", 0.3333, 0.1667, 0.4732], ["Ga", 0.5, 0.5, 0.4732], ["Ga", 0.6667, 0.8333, 0.4732], ["Ga", 0.5, 0.0, 0.4732], ["Ga", 0.6667, 0.3333, 0.4732], ["Ga", 0.8333, 0.6667, 0.4732], ["Ga", 0.8333, 0.1667, 0.4732], ["N", 0.1667, 0.6667, 0.4599], ["N", 0.3333, 1.0, 0.4599], ["N", 0.1667, 0.1667, 0.4599], ["N", 0.3333, 0.5, 0.4599], ["N", 0.5, 0.8333, 0.4599], ["N", 0.5, 0.3333, 0.4599], ["N", 0.6667, 0.6667, 0.4599], ["N", 0.8333, 1.0, 0.4599], ["N", 0.6667, 0.1667, 0.4599], ["N", 0.8333, 0.5, 0.4599], ["N", 0.0, 0.8333, 0.4599], ["N", 1.0, 0.3333, 0.4599], ["Ga", 0.1667, 0.6667, 0.4194], ["Ga", 0.3333, 1.0, 0.4194], ["Ga", 0.1667, 0.1667, 0.4194], ["Ga", 0.3333, 0.5, 0.4194], ["Ga", 0.5, 0.8333, 0.4194], ["Ga", 0.5, 0.3333, 0.4194], ["Ga", 0.6667, 0.6667, 0.4194], ["Ga", 0.8333, 1.0, 0.4194], ["Ga", 0.6667, 0.1667, 0.4194], ["Ga", 0.8333, 0.5, 0.4194], ["Ga", 0.0, 0.8333, 0.4194], ["Ga", 1.0, 0.3333, 0.4194], ["N", 0.0, 0.5, 0.4062], ["N", 0.1667, 0.8333, 0.4062], ["N", 0.0, 0.0, 0.4062], ["N", 0.1667, 0.3333, 0.4062], ["N", 0.3333, 0.6667, 0.4062], ["N", 0.3333, 0.1667, 0.4062], ["N", 0.5, 0.5, 0.4062], ["N", 0.6667, 0.8333, 0.4062], ["N", 0.5, 0.0, 0.4062], ["N", 0.6667, 0.3333, 0.4062], ["N", 0.8333, 0.6667, 0.4062], ["N", 0.8333, 0.1667, 0.4062], ["Ga", 0.0, 0.5, 0.3657], ["Ga", 0.1667, 0.8333, 0.3657], ["Ga", 0.0, 0.0, 0.3657], ["Ga", 0.1667, 0.3333, 0.3657], ["Ga", 0.3333, 0.6667, 0.3657], ["Ga", 0.3333, 0.1667, 0.3657], ["Ga", 0.5, 0.5, 0.3657], ["Ga", 0.6667, 0.8333, 0.3657], ["Ga", 0.5, 0.0, 0.3657], ["Ga", 0.6667, 0.3333, 0.3657], ["Ga", 0.8333, 0.6667, 0.3657], ["Ga", 0.8333, 0.1667, 0.3657], ["N", 0.1667, 0.6667, 0.3524], ["N", 0.3333, 1.0, 0.3524], ["N", 0.1667, 0.1667, 0.3524], ["N", 0.3333, 0.5, 0.3524], ["N", 0.5, 0.8333, 0.3524], ["N", 0.5, 0.3333, 0.3524], ["N", 0.6667, 0.6667, 0.3524], ["N", 0.8333, 1.0, 0.3524], ["N", 0.6667, 0.1667, 0.3524], ["N", 0.8333, 0.5, 0.3524], ["N", 0.0, 0.8333, 0.3524], ["N", 1.0, 0.3333, 0.3524], ["H", 0.3333, 1.0, 0.3313], ["H", 0.1667, 0.1667, 0.3313], ["H", 0.3333, 0.5, 0.3313], ["H", 0.5, 0.8333, 0.3313], ["H", 0.6667, 0.6667, 0.3313], ["H", 0.6667, 0.1667, 0.3313], ["H", 0.8333, 0.5, 0.3313], ["H", 0.0, 0.8333, 0.3313], ["H", 1.0, 0.3333, 0.3313], ["Ga", 0.9987, 0.5019, 0.0057], ["Ga", 0.1613, 0.8398, 0.9997], ["Ga", 0.9954, 0.0049, 0.0], ["Ga", 0.1715, 0.3359, 0.9995], ["Ga", 0.3344, 0.667, 0.0006], ["Ga", 0.334, 0.1734, 0.0007], ["Ga", 0.5014, 0.5045, 0.9998], ["Ga", 0.6667, 0.8421, 0.9983], ["Ga", 0.4963, 0.0023, 0.001], ["Ga", 0.6645, 0.3346, 0.0005], ["Ga", 0.8306, 0.6716, 0.0007], ["Ga", 0.8321, 0.1706, 0.9986], ["N", 0.166, 0.6722, 0.0117], ["N", 0.3292, 0.002, 0.0135], ["N", 0.1635, 0.1665, 0.0134], ["N", 0.3347, 0.5028, 0.0139], ["N", 0.4991, 0.8363, 0.0132], ["N", 0.5015, 0.3382, 0.014], ["N", 0.6656, 0.6746, 0.0126], ["N", 0.8303, 0.0042, 0.0134], ["N", 0.6649, 0.1689, 0.0129], ["N", 0.833, 0.5043, 0.0137], ["N", 0.9963, 0.8371, 0.0134], ["N", 0.0033, 0.3372, 0.0127], ["Ga", 0.1683, 0.669, 0.054], ["Ga", 0.333, 0.0006, 0.0538], ["Ga", 0.1661, 0.1661, 0.0537], ["Ga", 0.3338, 0.4999, 0.0538], ["Ga", 0.5009, 0.8339, 0.0536], ["Ga", 0.5001, 0.334, 0.054], ["Ga", 0.6659, 0.6681, 0.0534], ["Ga", 0.8325, 0.9999, 0.0535], ["Ga", 0.6667, 0.1668, 0.0535], ["Ga", 0.832, 0.5005, 0.0546], ["Ga", 0.9997, 0.8343, 0.0538], ["Ga", 0.0006, 0.3319, 0.054], ["N", 0.0, 0.5, 0.067], ["N", 0.1667, 0.8333, 0.067], ["N", 0.0, 0.0, 0.067], ["N", 0.1667, 0.3333, 0.067], ["N", 0.3333, 0.6667, 0.067], ["N", 0.3333, 0.1667, 0.067], ["N", 0.5, 0.5, 0.067], ["N", 0.6667, 0.8333, 0.067], ["N", 0.5, 0.0, 0.067], ["N", 0.6667, 0.3333, 0.067], ["N", 0.8333, 0.6667, 0.067], ["N", 0.8333, 0.1667, 0.067], ["Ga", 0.0, 0.5, 0.1075], ["Ga", 0.1667, 0.8333, 0.1075], ["Ga", 0.0, 0.0, 0.1075], ["Ga", 0.1667, 0.3333, 0.1075], ["Ga", 0.3333, 0.6667, 0.1075], ["Ga", 0.3333, 0.1667, 0.1075], ["Ga", 0.5, 0.5, 0.1075], ["Ga", 0.6667, 0.8333, 0.1075], ["Ga", 0.5, 0.0, 0.1075], ["Ga", 0.6667, 0.3333, 0.1075], ["Ga", 0.8333, 0.6667, 0.1075], ["Ga", 0.8333, 0.1667, 0.1075], ["N", 0.1667, 0.6667, 0.1207], ["N", 0.3333, 1.0, 0.1207], ["N", 0.1667, 0.1667, 0.1207], ["N", 0.3333, 0.5, 0.1207], ["N", 0.5, 0.8333, 0.1207], ["N", 0.5, 0.3333, 0.1207], ["N", 0.6667, 0.6667, 0.1207], ["N", 0.8333, 1.0, 0.1207], ["N", 0.6667, 0.1667, 0.1207], ["N", 0.8333, 0.5, 0.1207], ["N", 0.0, 0.8333, 0.1207], ["N", 1.0, 0.3333, 0.1207], ["Ga", 0.1667, 0.6667, 0.1612], ["Ga", 0.3333, 1.0, 0.1612], ["Ga", 0.1667, 0.1667, 0.1612], ["Ga", 0.3333, 0.5, 0.1612], ["Ga", 0.5, 0.8333, 0.1612], ["Ga", 0.5, 0.3333, 0.1612], ["Ga", 0.6667, 0.6667, 0.1612], ["Ga", 0.8333, 1.0, 0.1612], ["Ga", 0.6667, 0.1667, 0.1612], ["Ga", 0.8333, 0.5, 0.1612], ["Ga", 0.0, 0.8333, 0.1612], ["Ga", 1.0, 0.3333, 0.1612], ["N", 0.0, 0.5, 0.1745], ["N", 0.1667, 0.8333, 0.1745], ["N", 0.0, 0.0, 0.1745], ["N", 0.1667, 0.3333, 0.1745], ["N", 0.3333, 0.6667, 0.1745], ["N", 0.3333, 0.1667, 0.1745], ["N", 0.5, 0.5, 0.1745], ["N", 0.6667, 0.8333, 0.1745], ["N", 0.5, 0.0, 0.1745], ["N", 0.6667, 0.3333, 0.1745], ["N", 0.8333, 0.6667, 0.1745], ["N", 0.8333, 0.1667, 0.1745], ["Ga", 0.0, 0.5, 0.215], ["Ga", 0.1667, 0.8333, 0.215], ["Ga", 0.0, 0.0, 0.215], ["Ga", 0.1667, 0.3333, 0.215], ["Ga", 0.3333, 0.6667, 0.215], ["Ga", 0.3333, 0.1667, 0.215], ["Ga", 0.5, 0.5, 0.215], ["Ga", 0.6667, 0.8333, 0.215], ["Ga", 0.5, 0.0, 0.215], ["Ga", 0.6667, 0.3333, 0.215], ["Ga", 0.8333, 0.6667, 0.215], ["Ga", 0.8333, 0.1667, 0.215], ["N", 0.1667, 0.6667, 0.2282], ["N", 0.3333, 1.0, 0.2282], ["N", 0.1667, 0.1667, 0.2282], ["N", 0.3333, 0.5, 0.2282], ["N", 0.5, 0.8333, 0.2282], ["N", 0.5, 0.3333, 0.2282], ["N", 0.6667, 0.6667, 0.2282], ["N", 0.8333, 1.0, 0.2282], ["N", 0.6667, 0.1667, 0.2282], ["N", 0.8333, 0.5, 0.2282], ["N", 0.0, 0.8333, 0.2282], ["N", 1.0, 0.3333, 0.2282], ["H", 0.3333, 1.0, 0.2494], ["H", 0.1667, 0.1667, 0.2494], ["H", 0.3333, 0.5, 0.2494], ["H", 0.5, 0.8333, 0.2494], ["H", 0.6667, 0.6667, 0.2494], ["H", 0.6667, 0.1667, 0.2494], ["H", 0.8333, 0.5, 0.2494], ["H", 0.0, 0.8333, 0.2494], ["H", 1.0, 0.3333, 0.2494], ["Ga", 0.2643, 0.5948, 0.9283], ["Ga", 0.0841, 0.7375, 0.8502], ["O", 0.7397, 0.3549, 0.7222], ["O", 0.4472, 0.1095, 0.6662], ["O", 0.3336, 0.4854, 0.9169], ["O", 0.9597, 0.0238, 0.7449], ["O", 0.4432, 0.1179, 0.8706], ["O", 0.1287, 0.0293, 0.8787], ["O", 0.8512, 0.1824, 0.962], ["O", 0.3349, 0.6433, 0.8049], ["Nb", 0.3607, 0.3621, 0.937], ["Nb", 0.6977, 0.4933, 0.9395], ["O", 0.2808, 0.2141, 0.9119], ["O", 0.2504, 0.1555, 0.8342], ["O", 0.8792, 0.1391, 0.7998], ["O", 0.196, 0.0353, 0.7144], ["O", 0.6868, 0.4234, 0.8403], ["O", 0.2264, 0.3388, 0.964], ["O", 0.8234, 0.6586, 0.6175], ["Nb", 0.3244, 0.1853, 0.8742], ["O", 0.6644, 0.7155, 0.6645], ["Ga", 0.1822, 0.7485, 0.755], ["O", 0.7861, 0.22, 0.8595], ["O", 0.246, 0.8083, 0.7197], ["O", 0.4704, 0.3532, 0.803], ["O", 0.1463, 0.8251, 0.618], ["Nb", 0.1203, 0.0179, 0.7521], ["O", 0.1162, 0.3757, 0.8314], ["O", 0.5628, 0.9631, 0.8834], ["Nb", 0.7162, 0.8959, 0.6815], ["Ga", 0.0129, 0.5829, 0.9021], ["O", 0.3356, 0.6815, 0.6184], ["O", 0.6231, 0.8127, 0.6167], ["O", 0.0352, 0.4528, 0.7077], ["O", 0.9613, 0.9855, 0.9616], ["O", 0.834, 0.6771, 0.9622], ["Ga", 0.357, 0.3822, 0.6438], ["O", 0.9889, 0.0905, 0.8464], ["O", 0.7229, 0.854, 0.717], ["Nb", 0.5585, 0.7541, 0.8596], ["O", 0.373, 0.7442, 0.8572], ["O", 0.5536, 0.413, 0.6569], ["O", 0.642, 0.9912, 0.7577], ["O", 0.3492, 0.8535, 0.775], ["Nb", 0.0507, 0.1925, 0.8153], ["O", 0.1267, 0.36, 0.7805], ["O", 0.4591, 0.9765, 0.963], ["Ga", 0.9749, 0.84, 0.9454], ["O", 0.2768, 0.8957, 0.8458], ["O", 0.1489, 0.7471, 0.8865], ["O", 0.1935, 0.3209, 0.6178], ["Nb", 0.0415, 0.161, 0.6432], ["O", 0.2098, 0.2235, 0.6627], ["O", 0.8998, 0.2501, 0.7456], ["O", 0.5449, 0.3957, 0.9178], ["O", 0.9609, 0.5255, 0.8639], ["Nb", 0.3466, 0.166, 0.8014], ["Ga", 0.7529, 0.0619, 0.878], ["Ga", 0.8273, 0.2509, 0.7802], ["O", 0.08, 0.5173, 0.9278], ["O", 0.7016, 0.3658, 0.9632], ["Ga", 0.9858, 0.6693, 0.6345], ["O", 0.48, 0.0634, 0.7247], ["O", 0.3799, 0.7776, 0.9153], ["O", 0.3564, 0.6706, 0.963], ["Ga", 0.8405, 0.0384, 0.9433], ["O", 0.7681, 0.0969, 0.7027], ["O", 0.5526, 0.9067, 0.8217], ["Nb", 0.3724, 0.8368, 0.8178], ["O", 0.5713, 0.6338, 0.834], ["O", 0.1209, 0.6684, 0.8179], ["O", 0.0212, 0.0283, 0.617], ["O", 0.5303, 0.4978, 0.9624], ["O", 0.8862, 0.1897, 0.6186], ["O", 0.6933, 0.308, 0.6194], ["Nb", 0.5115, 0.046, 0.7629], ["Ga", 0.4893, 0.8405, 0.9464], ["O", 0.9197, 0.836, 0.91], ["Nb", 0.3139, 0.9744, 0.7015], ["Ga", 0.5411, 0.4591, 0.8351], ["Nb", 0.1494, 0.5171, 0.8035], ["O", 0.4828, 0.5296, 0.6196], ["O", 0.6635, 0.8803, 0.9591], ["Ga", 0.8008, 0.0336, 0.7368], ["O", 0.9481, 0.789, 0.8518], ["O", 0.4202, 0.3694, 0.8635], ["Ga", 0.3239, 0.0161, 0.9483], ["O", 0.3314, 0.1458, 0.6182], ["O", 0.9025, 0.399, 0.806], ["O", 0.757, 0.9091, 0.8608], ["O", 0.2092, 0.3685, 0.72], ["O", 0.1387, 0.115, 0.7885], ["O", 0.8939, 0.0122, 0.6659], ["O", 0.5643, 0.6845, 0.8912], ["Nb", 0.3683, 0.9037, 0.8831], ["O", 0.1183, 0.566, 0.7631], ["O", 0.4589, 0.9728, 0.617], ["Nb", 0.4788, 0.7001, 0.6408], ["Ga", 0.1743, 0.4178, 0.6865], ["Nb", 0.8269, 0.3843, 0.8422], ["Ga", 0.7195, 0.5912, 0.6524], ["Nb", 0.3248, 0.9904, 0.6353], ["O", 0.3384, 0.521, 0.6646], ["Nb", 0.9409, 0.9203, 0.8748], ["O", 0.3588, 0.1812, 0.963], ["O", 0.7661, 0.299, 0.6675], ["O", 0.9931, 0.5117, 0.6195], ["Nb", 0.8429, 0.3059, 0.7047], ["O", 0.4307, 0.0547, 0.8059], ["O", 0.0767, 0.8385, 0.7601], ["Ga", 0.5989, 0.2762, 0.6534], ["O", 0.3243, 0.9832, 0.9126], ["O", 0.8849, 0.6132, 0.666], ["O", 0.649, 0.218, 0.7764], ["O", 0.5299, 0.8474, 0.6681], ["Ga", 0.101, 0.4003, 0.7435], ["O", 0.2303, 0.88, 0.6676], ["O", 0.0204, 0.3176, 0.6619], ["O", 0.3274, 0.1079, 0.7626], ["Ga", 0.884, 0.337, 0.6369], ["O", 0.8416, 0.5458, 0.9145], ["O", 0.1461, 0.8696, 0.9611], ["O", 0.8611, 0.0551, 0.906]]}, "structure_after_r2scan": {"lattice_angstrom": [[9.567, 5.524, 0.0], [-9.567, 5.524, 0.0], [0.0, 0.0, 48.32]], "sites_fractional": [["Ga", 0.0002, 0.4995, 0.5808], ["Ga", 0.1623, 0.8309, 0.5793], ["Ga", 0.0015, 1.0, 0.5794], ["Ga", 0.1722, 0.3335, 0.5808], ["Ga", 0.333, 0.6673, 0.5806], ["Ga", 0.3315, 0.1654, 0.5804], ["Ga", 0.4998, 0.5043, 0.581], ["Ga", 0.6642, 0.8317, 0.58], ["Ga", 0.4995, 0.997, 0.5789], ["Ga", 0.6699, 0.3305, 0.5828], ["Ga", 0.828, 0.6636, 0.5797], ["Ga", 0.8392, 0.1668, 0.5818], ["N", 0.1657, 0.6659, 0.5675], ["N", 0.3313, 0.9984, 0.567], ["N", 0.1685, 0.1661, 0.5662], ["N", 0.3336, 0.5018, 0.567], ["N", 0.4982, 0.832, 0.5663], ["N", 0.5024, 0.3343, 0.5694], ["N", 0.6651, 0.6665, 0.5666], ["N", 0.8326, 0.9989, 0.5677], ["N", 0.6697, 0.1641, 0.5682], ["N", 0.8323, 0.497, 0.5674], ["N", 0.9967, 0.8312, 0.5669], ["N", 0.004, 0.3349, 0.5679], ["Ga", 0.1667, 0.6662, 0.527], ["Ga", 0.3329, 0.9999, 0.5267], ["Ga", 0.1672, 0.167, 0.5266], ["Ga", 0.3332, 0.5002, 0.527], ["Ga", 0.4996, 0.8328, 0.5266], ["Ga", 0.5009, 0.3339, 0.5279], ["Ga", 0.6663, 0.6666, 0.5267], ["Ga", 0.8329, 0.0001, 0.5272], ["Ga", 0.6677, 0.1668, 0.5274], ["Ga", 0.833, 0.4992, 0.5272], ["Ga", 0.9993, 0.8331, 0.5267], ["Ga", 0.0009, 0.3337, 0.5274], ["N", 0.0, 0.5, 0.5137], ["N", 0.1667, 0.8333, 0.5137], ["N", 0.0, 0.0, 0.5137], ["N", 0.1667, 0.3333, 0.5137], ["N", 0.3333, 0.6667, 0.5137], ["N", 0.3333, 0.1667, 0.5137], ["N", 0.5, 0.5, 0.5137], ["N", 0.6667, 0.8333, 0.5137], ["N", 0.5, 0.0, 0.5137], ["N", 0.6667, 0.3333, 0.5137], ["N", 0.8333, 0.6667, 0.5137], ["N", 0.8333, 0.1667, 0.5137], ["Ga", 0.0, 0.5, 0.4732], ["Ga", 0.1667, 0.8333, 0.4732], ["Ga", 0.0, 0.0, 0.4732], ["Ga", 0.1667, 0.3333, 0.4732], ["Ga", 0.3333, 0.6667, 0.4732], ["Ga", 0.3333, 0.1667, 0.4732], ["Ga", 0.5, 0.5, 0.4732], ["Ga", 0.6667, 0.8333, 0.4732], ["Ga", 0.5, 0.0, 0.4732], ["Ga", 0.6667, 0.3333, 0.4732], ["Ga", 0.8333, 0.6667, 0.4732], ["Ga", 0.8333, 0.1667, 0.4732], ["N", 0.1667, 0.6667, 0.4599], ["N", 0.3333, 1.0, 0.4599], ["N", 0.1667, 0.1667, 0.4599], ["N", 0.3333, 0.5, 0.4599], ["N", 0.5, 0.8333, 0.4599], ["N", 0.5, 0.3333, 0.4599], ["N", 0.6667, 0.6667, 0.4599], ["N", 0.8333, 1.0, 0.4599], ["N", 0.6667, 0.1667, 0.4599], ["N", 0.8333, 0.5, 0.4599], ["N", 0.0, 0.8333, 0.4599], ["N", 1.0, 0.3333, 0.4599], ["Ga", 0.1667, 0.6667, 0.4194], ["Ga", 0.3333, 1.0, 0.4194], ["Ga", 0.1667, 0.1667, 0.4194], ["Ga", 0.3333, 0.5, 0.4194], ["Ga", 0.5, 0.8333, 0.4194], ["Ga", 0.5, 0.3333, 0.4194], ["Ga", 0.6667, 0.6667, 0.4194], ["Ga", 0.8333, 1.0, 0.4194], ["Ga", 0.6667, 0.1667, 0.4194], ["Ga", 0.8333, 0.5, 0.4194], ["Ga", 0.0, 0.8333, 0.4194], ["Ga", 1.0, 0.3333, 0.4194], ["N", 0.0, 0.5, 0.4062], ["N", 0.1667, 0.8333, 0.4062], ["N", 0.0, 0.0, 0.4062], ["N", 0.1667, 0.3333, 0.4062], ["N", 0.3333, 0.6667, 0.4062], ["N", 0.3333, 0.1667, 0.4062], ["N", 0.5, 0.5, 0.4062], ["N", 0.6667, 0.8333, 0.4062], ["N", 0.5, 0.0, 0.4062], ["N", 0.6667, 0.3333, 0.4062], ["N", 0.8333, 0.6667, 0.4062], ["N", 0.8333, 0.1667, 0.4062], ["Ga", 0.0, 0.5, 0.3657], ["Ga", 0.1667, 0.8333, 0.3657], ["Ga", 0.0, 0.0, 0.3657], ["Ga", 0.1667, 0.3333, 0.3657], ["Ga", 0.3333, 0.6667, 0.3657], ["Ga", 0.3333, 0.1667, 0.3657], ["Ga", 0.5, 0.5, 0.3657], ["Ga", 0.6667, 0.8333, 0.3657], ["Ga", 0.5, 0.0, 0.3657], ["Ga", 0.6667, 0.3333, 0.3657], ["Ga", 0.8333, 0.6667, 0.3657], ["Ga", 0.8333, 0.1667, 0.3657], ["N", 0.1667, 0.6667, 0.3524], ["N", 0.3333, 1.0, 0.3524], ["N", 0.1667, 0.1667, 0.3524], ["N", 0.3333, 0.5, 0.3524], ["N", 0.5, 0.8333, 0.3524], ["N", 0.5, 0.3333, 0.3524], ["N", 0.6667, 0.6667, 0.3524], ["N", 0.8333, 1.0, 0.3524], ["N", 0.6667, 0.1667, 0.3524], ["N", 0.8333, 0.5, 0.3524], ["N", 0.0, 0.8333, 0.3524], ["N", 1.0, 0.3333, 0.3524], ["H", 0.3333, 1.0, 0.3313], ["H", 0.1667, 0.1667, 0.3313], ["H", 0.3333, 0.5, 0.3313], ["H", 0.5, 0.8333, 0.3313], ["H", 0.6667, 0.6667, 0.3313], ["H", 0.6667, 0.1667, 0.3313], ["H", 0.8333, 0.5, 0.3313], ["H", 0.0, 0.8333, 0.3313], ["H", 1.0, 0.3333, 0.3313], ["Ga", 0.9996, 0.4992, 0.0043], ["Ga", 0.1627, 0.8368, 0.9993], ["Ga", 0.9967, 0.0002, 0.0], ["Ga", 0.172, 0.3319, 0.9994], ["Ga", 0.3363, 0.6639, 0.0014], ["Ga", 0.3343, 0.1692, 0.0004], ["Ga", 0.5007, 0.5006, 0.999], ["Ga", 0.6682, 0.8393, 0.9989], ["Ga", 0.4964, 0.9993, 0.0007], ["Ga", 0.6646, 0.3315, 0.0006], ["Ga", 0.8307, 0.6675, 0.0005], ["Ga", 0.8338, 0.1681, 0.999], ["N", 0.1672, 0.6693, 0.0117], ["N", 0.3299, 0.9986, 0.0136], ["N", 0.1642, 0.1626, 0.0135], ["N", 0.3352, 0.4986, 0.0141], ["N", 0.5008, 0.8347, 0.0136], ["N", 0.5013, 0.3351, 0.014], ["N", 0.6657, 0.6707, 0.0125], ["N", 0.8326, 0.0015, 0.0137], ["N", 0.6655, 0.1657, 0.0129], ["N", 0.834, 0.5013, 0.0136], ["N", 0.9972, 0.8329, 0.0134], ["N", 0.0049, 0.3356, 0.0128], ["Ga", 0.1679, 0.6684, 0.0537], ["Ga", 0.333, 0.0002, 0.0537], ["Ga", 0.1662, 0.1657, 0.0536], ["Ga", 0.334, 0.4991, 0.0538], ["Ga", 0.5013, 0.8341, 0.0537], ["Ga", 0.4999, 0.3338, 0.0537], ["Ga", 0.6658, 0.6674, 0.0531], ["Ga", 0.833, 0.9997, 0.0535], ["Ga", 0.6665, 0.1663, 0.0534], ["Ga", 0.8324, 0.5003, 0.0543], ["Ga", 0.9997, 0.8338, 0.0536], ["Ga", 0.001, 0.3322, 0.0538], ["N", 0.0, 0.5, 0.067], ["N", 0.1667, 0.8333, 0.067], ["N", 0.0, 0.0, 0.067], ["N", 0.1667, 0.3333, 0.067], ["N", 0.3333, 0.6667, 0.067], ["N", 0.3333, 0.1667, 0.067], ["N", 0.5, 0.5, 0.067], ["N", 0.6667, 0.8333, 0.067], ["N", 0.5, 0.0, 0.067], ["N", 0.6667, 0.3333, 0.067], ["N", 0.8333, 0.6667, 0.067], ["N", 0.8333, 0.1667, 0.067], ["Ga", 0.0, 0.5, 0.1075], ["Ga", 0.1667, 0.8333, 0.1075], ["Ga", 0.0, 0.0, 0.1075], ["Ga", 0.1667, 0.3333, 0.1075], ["Ga", 0.3333, 0.6667, 0.1075], ["Ga", 0.3333, 0.1667, 0.1075], ["Ga", 0.5, 0.5, 0.1075], ["Ga", 0.6667, 0.8333, 0.1075], ["Ga", 0.5, 0.0, 0.1075], ["Ga", 0.6667, 0.3333, 0.1075], ["Ga", 0.8333, 0.6667, 0.1075], ["Ga", 0.8333, 0.1667, 0.1075], ["N", 0.1667, 0.6667, 0.1207], ["N", 0.3333, 1.0, 0.1207], ["N", 0.1667, 0.1667, 0.1207], ["N", 0.3333, 0.5, 0.1207], ["N", 0.5, 0.8333, 0.1207], ["N", 0.5, 0.3333, 0.1207], ["N", 0.6667, 0.6667, 0.1207], ["N", 0.8333, 1.0, 0.1207], ["N", 0.6667, 0.1667, 0.1207], ["N", 0.8333, 0.5, 0.1207], ["N", 0.0, 0.8333, 0.1207], ["N", 1.0, 0.3333, 0.1207], ["Ga", 0.1667, 0.6667, 0.1612], ["Ga", 0.3333, 1.0, 0.1612], ["Ga", 0.1667, 0.1667, 0.1612], ["Ga", 0.3333, 0.5, 0.1612], ["Ga", 0.5, 0.8333, 0.1612], ["Ga", 0.5, 0.3333, 0.1612], ["Ga", 0.6667, 0.6667, 0.1612], ["Ga", 0.8333, 1.0, 0.1612], ["Ga", 0.6667, 0.1667, 0.1612], ["Ga", 0.8333, 0.5, 0.1612], ["Ga", 0.0, 0.8333, 0.1612], ["Ga", 1.0, 0.3333, 0.1612], ["N", 0.0, 0.5, 0.1745], ["N", 0.1667, 0.8333, 0.1745], ["N", 0.0, 0.0, 0.1745], ["N", 0.1667, 0.3333, 0.1745], ["N", 0.3333, 0.6667, 0.1745], ["N", 0.3333, 0.1667, 0.1745], ["N", 0.5, 0.5, 0.1745], ["N", 0.6667, 0.8333, 0.1745], ["N", 0.5, 0.0, 0.1745], ["N", 0.6667, 0.3333, 0.1745], ["N", 0.8333, 0.6667, 0.1745], ["N", 0.8333, 0.1667, 0.1745], ["Ga", 0.0, 0.5, 0.215], ["Ga", 0.1667, 0.8333, 0.215], ["Ga", 0.0, 0.0, 0.215], ["Ga", 0.1667, 0.3333, 0.215], ["Ga", 0.3333, 0.6667, 0.215], ["Ga", 0.3333, 0.1667, 0.215], ["Ga", 0.5, 0.5, 0.215], ["Ga", 0.6667, 0.8333, 0.215], ["Ga", 0.5, 0.0, 0.215], ["Ga", 0.6667, 0.3333, 0.215], ["Ga", 0.8333, 0.6667, 0.215], ["Ga", 0.8333, 0.1667, 0.215], ["N", 0.1667, 0.6667, 0.2282], ["N", 0.3333, 1.0, 0.2282], ["N", 0.1667, 0.1667, 0.2282], ["N", 0.3333, 0.5, 0.2282], ["N", 0.5, 0.8333, 0.2282], ["N", 0.5, 0.3333, 0.2282], ["N", 0.6667, 0.6667, 0.2282], ["N", 0.8333, 1.0, 0.2282], ["N", 0.6667, 0.1667, 0.2282], ["N", 0.8333, 0.5, 0.2282], ["N", 0.0, 0.8333, 0.2282], ["N", 1.0, 0.3333, 0.2282], ["H", 0.3333, 1.0, 0.2494], ["H", 0.1667, 0.1667, 0.2494], ["H", 0.3333, 0.5, 0.2494], ["H", 0.5, 0.8333, 0.2494], ["H", 0.6667, 0.6667, 0.2494], ["H", 0.6667, 0.1667, 0.2494], ["H", 0.8333, 0.5, 0.2494], ["H", 0.0, 0.8333, 0.2494], ["H", 1.0, 0.3333, 0.2494], ["Ga", 0.2664, 0.5793, 0.9317], ["Ga", 0.0924, 0.6948, 0.8529], ["O", 0.6751, 0.2872, 0.723], ["O", 0.4455, 0.1024, 0.6664], ["O", 0.3202, 0.4646, 0.9164], ["O", 0.9654, 0.0026, 0.7494], ["O", 0.4612, 0.0723, 0.87], ["O", 0.132, 0.0009, 0.8805], ["O", 0.8592, 0.1796, 0.9626], ["O", 0.3331, 0.5959, 0.8063], ["Nb", 0.3567, 0.3449, 0.9363], ["Nb", 0.6946, 0.4818, 0.9395], ["O", 0.2773, 0.1903, 0.9137], ["O", 0.2733, 0.0889, 0.8375], ["O", 0.8607, 0.0961, 0.8005], ["O", 0.187, 0.9964, 0.7172], ["O", 0.6951, 0.3896, 0.8464], ["O", 0.2278, 0.3285, 0.9644], ["O", 0.8286, 0.6591, 0.6174], ["Nb", 0.3313, 0.1315, 0.8783], ["O", 0.6707, 0.7093, 0.6637], ["Ga", 0.1679, 0.7114, 0.7583], ["O", 0.7908, 0.1837, 0.8604], ["O", 0.2081, 0.7544, 0.7214], ["O", 0.4789, 0.314, 0.8079], ["O", 0.1481, 0.8266, 0.6185], ["Nb", 0.1231, 0.9881, 0.7552], ["O", 0.1063, 0.3288, 0.8316], ["O", 0.5712, 0.9203, 0.8856], ["Nb", 0.7229, 0.8868, 0.6829], ["Ga", 0.015, 0.5628, 0.9062], ["O", 0.3422, 0.6778, 0.6188], ["O", 0.6292, 0.8133, 0.617], ["O", 0.9756, 0.4238, 0.716], ["O", 0.9635, 0.9747, 0.9618], ["O", 0.8336, 0.6675, 0.9621], ["Ga", 0.3666, 0.3751, 0.642], ["O", 0.9986, 0.0368, 0.8413], ["O", 0.7394, 0.8343, 0.7172], ["Nb", 0.5635, 0.72, 0.8652], ["O", 0.3774, 0.7052, 0.861], ["O", 0.5528, 0.4034, 0.6562], ["O", 0.636, 0.9508, 0.7591], ["O", 0.3426, 0.8042, 0.7757], ["Nb", 0.0389, 0.1538, 0.8124], ["O", 0.1089, 0.3189, 0.7796], ["O", 0.4576, 0.967, 0.9629], ["Ga", 0.9747, 0.829, 0.9449], ["O", 0.2811, 0.8507, 0.847], ["O", 0.1549, 0.7226, 0.8896], ["O", 0.2, 0.3171, 0.6177], ["Nb", 0.0349, 0.1594, 0.6425], ["O", 0.2078, 0.2338, 0.6646], ["O", 0.8766, 0.2098, 0.7478], ["O", 0.5411, 0.3767, 0.9183], ["O", 0.9745, 0.4911, 0.8683], ["Nb", 0.3596, 0.1261, 0.8042], ["Ga", 0.7593, 0.0305, 0.88], ["Ga", 0.8081, 0.212, 0.7828], ["O", 0.0846, 0.5199, 0.9358], ["O", 0.7006, 0.3569, 0.9635], ["Ga", 0.9898, 0.6683, 0.6347], ["O", 0.461, 0.9966, 0.7247], ["O", 0.3763, 0.7638, 0.9179], ["O", 0.3711, 0.6615, 0.9646], ["Ga", 0.8466, 0.0336, 0.9444], ["O", 0.7575, 0.0651, 0.7044], ["O", 0.5541, 0.8533, 0.8242], ["Nb", 0.3765, 0.7904, 0.819], ["O", 0.5734, 0.5909, 0.8416], ["O", 0.1233, 0.6249, 0.8204], ["O", 0.0193, 0.0292, 0.6167], ["O", 0.5288, 0.4876, 0.962], ["O", 0.8922, 0.1944, 0.6194], ["O", 0.6981, 0.3099, 0.6198], ["Nb", 0.5, 0.9986, 0.7639], ["Ga", 0.4948, 0.8332, 0.9474], ["O", 0.9184, 0.8094, 0.9094], ["Nb", 0.2944, 0.9216, 0.7039], ["Ga", 0.5444, 0.4164, 0.8403], ["Nb", 0.1453, 0.4743, 0.8045], ["O", 0.4926, 0.5276, 0.6187], ["O", 0.6693, 0.8782, 0.9601], ["Ga", 0.8018, 0.005, 0.7391], ["O", 0.9577, 0.748, 0.8522], ["O", 0.418, 0.3143, 0.8671], ["Ga", 0.3233, 0.0068, 0.9468], ["O", 0.3328, 0.1437, 0.619], ["O", 0.8934, 0.3611, 0.8083], ["O", 0.7663, 0.877, 0.8639], ["O", 0.1946, 0.3664, 0.7198], ["O", 0.1612, 0.0985, 0.7909], ["O", 0.8991, 0.0118, 0.6658], ["O", 0.5735, 0.664, 0.898], ["Nb", 0.3784, 0.8738, 0.8834], ["O", 0.1033, 0.5302, 0.7667], ["O", 0.4641, 0.9753, 0.6169], ["Nb", 0.4861, 0.6956, 0.6413], ["Ga", 0.1931, 0.3877, 0.6836], ["Nb", 0.8366, 0.3532, 0.8458], ["Ga", 0.7192, 0.5821, 0.6512], ["Nb", 0.3312, 0.9883, 0.6365], ["O", 0.3546, 0.5156, 0.664], ["Nb", 0.9481, 0.8825, 0.8728], ["O", 0.3614, 0.1703, 0.9632], ["O", 0.7612, 0.2829, 0.6683], ["O", 0.9967, 0.5111, 0.6197], ["Nb", 0.8052, 0.2688, 0.7079], ["O", 0.4343, 0.0008, 0.8068], ["O", 0.0718, 0.8084, 0.7646], ["Ga", 0.5995, 0.2669, 0.6535], ["O", 0.3305, 0.9821, 0.9106], ["O", 0.8822, 0.5989, 0.6652], ["O", 0.6306, 0.1761, 0.7774], ["O", 0.5349, 0.8359, 0.6696], ["Ga", 0.071, 0.3743, 0.7429], ["O", 0.2389, 0.8568, 0.6674], ["O", 0.0263, 0.3229, 0.6625], ["O", 0.3305, 0.0613, 0.7646], ["Ga", 0.8905, 0.3425, 0.6393], ["O", 0.8389, 0.5231, 0.9152], ["O", 0.1474, 0.8619, 0.9607], ["O", 0.8739, 0.0517, 0.908]]}, "definitions": "The barrier for holes is the channel's valence edge less the insulator's, and that for electrons is the insulator's conduction edge less the channel's. By our own rule, the glass's valence edge passes over one filled level for every 20 anions, which in oxides usually puts it 0.2 to 0.7 eV under the highest, and with nitrogen can put it further. Its conduction edge passes over up to as many empty levels that are spread over fewer than ten atoms.", "run_times": ["r²SCAN and HSE06 on the channel's crystal (4 atoms): 11 s on 16 vCPUs (Intel Xeon).", "melt, quench and vibrations of the glass with PET-MAD, 6 runs (108 atoms): 2,127 to 2,762 s each on 4 vCPUs (AMD EPYC).", "r²SCAN relaxation of the glass in the DFT code, 6 runs (108 atoms): 172 to 820 s each on 16 vCPUs (AMD EPYC, Intel Xeon).", "levels of the glass in the DFT code, once with HSE06 and twice with dielectric-dependent PBE0, 6 runs (108 atoms): 312 to 695 s each on 16 vCPUs (AMD EPYC, Intel Xeon).", "melt and quench of the insulator on the channel with PET-MAD, 10 runs (291 atoms): 817 to 1,413 s each on 16 vCPUs (AMD EPYC, Intel Xeon).", "r²SCAN relaxation of the stack in the DFT code, 10 runs (381 atoms): 419 to 1,259 s each on 16 vCPUs (AMD EPYC, Intel Xeon)."]}